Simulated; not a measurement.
{"formula": "SrMoF5", "space_group": "C2/c", "property": "band gap", "method": {"name": "HSE06, without phonons or spin–orbit coupling", "program": "dft", "known_error": "In our one test on a magnet of a 4d or 5d metal HSE06's gap was about 2 eV wider than the measured one, and in 44 magnetic insulators of 3d metals it missed by 0.7 eV on average."}, "notes": ["Excitations within a partly filled d shell can absorb light far below this gap.", "An atomic sphere holds only a third to three quarters of a 4d or 5d ion's spin.", "Coordinates of k are in the reciprocal axes of the conventional cell.", "The remaining notes are on the crystal's structure and ground state.", "The gap in r²SCAN+U may be too narrow, but a U on Mo or W can also open a gap in a crystal that is really a metal.", "r²SCAN+U can choose the wrong magnetic order, or give one to a crystal that really has none."], "caution": "The crystal's structure or ground state is in some doubt; see the notes after the results.", "structure": {"cell": {"a": 6.599, "b": 9.137, "c": 8.836, "beta": 125.57}, "sites": [["Sr", "4e", 0, 0.1348, 0.25], ["Mo", "4c", 0.25, 0.25, 0], ["F", "4e", 0, 0.86, 0.25], ["F", "8f", -0.0503, 0.3067, 0.0043], ["F", "8f", 0.235, 0.0666, 0.1233]], "relaxed_in": "r²SCAN+U (U = 2.7 eV on Mo)", "starting_structure": "a calculated one from the Alexandria database"}, "values": {"band_gap_eV": 4.08, "gap_type": "indirect, but nearly direct", "valence_top_at": "zone-boundary point k = (0.5, 0.5, 0)", "conduction_bottom_at": "zone-boundary point k = (0, 1, 0)", "least_direct_gap_eV": 4.1, "least_direct_gap_at": "zone-boundary point k = (0.5, 0.5, −0.5)", "sizes_of_the_largest_moments_within_atomic_spheres_μB": {"Mo": 1.69}}, "ground_state": {"method": "r²SCAN+U", "program": "dft", "energy_above_hull_meV_per_atom": 51, "band_gap_eV": 4.32, "magnetic_order": "antiferromagnetic"}, "notes_on_the_results": {"notes": ["The remaining notes are on the crystal's structure and ground state.", "The crystal's relaxation moved far from the starting structure.", "Started from a learned potential's guess instead, DFT relaxes the crystal into another form, with space group C2/c and 13.50 Å³ per atom, which is 31 meV per atom lower, and which the energy above the hull doesn't count.", "Another structure of this formula, one built by analogy in space group C2/c too but with its atoms arranged differently, lies 26 meV per atom below the crystal."]}, "run_times": {"this_property": ["HSE06 single point with band energies (14 atoms, 24 k-points, bands at 2 k-points, spin-polarised): 48 s on 16 vCPUs (AMD EPYC).", "PBEsol+U single point (14 atoms, 12 k-points, spin-polarised): 28 s on 4 vCPUs (Intel Xeon).", "HSE06 single point (14 atoms, 24 k-points, spin-polarised): 23 s on 16 vCPUs (AMD EPYC).", "Together these used 21 vCPU-minutes."]}}